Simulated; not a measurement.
{"material": "amorphous SiO₂/largely crystalline HfO₂ with an oxide layer of 75% Dy and 25% Na", "family": "dipole layers between amorphous silica and largely crystalline hafnia", "design": {"dopant": "Na", "codopant": "Dy", "share": 75}, "added_cations_1e14_per_cm2": {"Dy": 5.44, "Na": 1.81}, "method": "Learned potentials made this structure. NEP89 quenched the two films, and PET-MAD relaxed them, and then, with every mass set to 25 u, melted the middle of the stack at 5000 K, held it at 3200 K for 4.5 ps, cooled it to 1400 K in 9 ps and then to 100 K, and relaxed it. r²SCAN in our DFT code at 500 eV (PAW, Γ point, dipole correction) then relaxed it for up to 12 steps, towards 0.12 eV/Å. Atoms tagged 0 stayed where the potentials put them, and those tagged 2 moved as one body. The undoped stacks' and crystalline oxides' values were calculated beforehand in our DFT code, with the same PAW files. A threshold shift is the vacuum step of a blank, which is the same stack with a layer of HfO₂, less this stack's. The learned potential is poor for open 4f shells, so it melted Y in place of Dy, and only the DFT relaxation tells the two apart. There Dy is trivalent, with its 4f electrons held in the core, so their levels are left out of the gap.", "check_against_measurements": "This method missed its check: for six elements, differences between mean shifts were 0.32 V off, where 0.25 was allowed and predicting no change gives 0.44. That supports a large change's direction, and not its size. The other quantities are unchecked. Measured with Dy alone, in other stacks: about −0.25 V from a 1 nm cap, of which an unknown share reached the interface (Van Elshocht et al., Journal of Vacuum Science and Technology B 27, 209, 2009). No measured shift was compared for Na.", "limits": "There is no silicon channel, gate metal or fixed charge, and the layer was put at the interface by hand. The potentials have no explicit long-range electrostatics. PET-MAD's energies favour large dipoles more than r²SCAN's do, so it probably exaggerates differences between layers. The slab's free faces can set its gap. The melt's height is fixed by an assumed volume for each oxide, which the added thickness mostly repeats.", "note": "This is one small glass. Its step scatters from glass to glass by 0.6 to 1.2 V, depending on the layer, so only the mean of many is a prediction. A state's shares are as our DFT code divides it among the atoms, and another division would give other shares.", "caution": "Some of these results are doubtful; see the notes after them.", "zero_of_the_shifts": "The blank only adds HfO₂ to HfO₂, which should shift nothing, yet its vacuum step lies 0.26 ± 0.05 V from that of the stack with no layer, for an unknown cause. So the zero of these shifts is unsure by about that much, and those from the blank were mostly more negative than the measured ones.", "threshold_shift_of_all_cells_V": {"mean": -0.84, "standard_error": 0.089, "cells": 127, "mean_from_the_stack_with_no_layer": -0.579}, "r2SCAN": {"vacuum_step_hafnia_less_silica_eV": -0.962, "slab_gap_eV": 3.852, "highest_filled_state_shares": {"O": 0.94, "Si": 0.01, "Hf": 0.01, "Dy": 0.04, "Na": 0.0}, "lowest_empty_state_shares": {"O": 0.43, "Si": 0.0, "Hf": 0.53, "Dy": 0.05, "Na": 0.0}, "threshold_shift_V": 0.078, "largest_force_left_eV_per_angstrom": 0.074, "dopants": {"Dy": {"effective_coordination_number": 5.7, "oxygen_bond_angstrom": 2.29, "share_of_its_oxygens_on_Si": 0.36, "share_of_its_oxygens_on_Hf": 0.61}, "Na": {"effective_coordination_number": 3.61, "oxygen_bond_angstrom": 2.449, "share_of_its_oxygens_on_Si": 0.86, "share_of_its_oxygens_on_Hf": 0.29}}, "Si_O_Si_bridges": 42, "oxygens_on_one_Si": 11, "O_O_bonds": 0}, "structure_from_the_learned_potentials": {"cell_angstrom": [10.5, 10.5, 29.0], "elements": "O Si O O O O Si O O O Si O O Si O O Si Si Si O O Si O O O Si Si O Si O O O Si O O Si Si O O Si O Si O Si O O O O Si Si O O Si O O Si O O Si O O O O O O O Si O O O Si O O O Hf O O O O O Hf O O Hf O O Hf O O O Hf O O O Hf O O O Hf O Hf O O O O O O O O O O O Hf O O Hf Hf Hf O O Hf O O Hf Hf Hf Hf Hf Hf Hf O O O Hf Hf Hf O O O O O O Hf O Dy Dy Dy O Dy O O Na Dy O O O O O Dy O O Na", "tags": "010010001011001101110100101100110100100110001000000100100001011101101111112212221112112212212112212111222112122222112122222121222111111121111212111111111111111111", "positions_angstrom": [[7.891, 5.193, 6.384], [6.504, 0.494, 11.699], [6.822, 0.282, 8.113], [1.609, 0.13, 8.064], [1.817, 1.51, 10.335], [0.536, 1.276, 5.942], [8.693, 3.921, 7.048], [8.406, 7.182, 8.085], [3.316, 9.009, 12.789], [0.491, 7.145, 7.977], [9.339, 2.953, 9.558], [7.981, 2.099, 9.808], [2.058, 3.404, 5.434], [9.74, 7.282, 9.024], [10.22, 3.599, 10.715], [4.299, 8.13, 9.899], [4.563, 2.6, 8.322], [5.644, 7.401, 10.577], [3.111, 7.695, 13.75], [8.186, 4.509, 11.87], [5.439, 8.671, 7.817], [9.685, 5.018, 11.362], [3.94, 5.146, 5.295], [1.858, 6.798, 5.704], [4.204, 7.832, 14.958], [4.308, 0.776, 5.994], [7.162, 3.508, 12.734], [9.694, 6.152, 10.179], [6.03, 9.64, 8.967], [7.02, 7.79, 5.911], [5.664, 10.311, 12.955], [3.648, 1.029, 12.032], [7.302, 1.797, 8.38], [9.512, 8.692, 9.855], [4.41, 7.724, 5.549], [0.564, 7.515, 6.381], [8.42, 8.768, 11.072], [9.622, 7.086, 5.753], [4.414, 2.258, 5.245], [3.038, 2.199, 11.128], [6.788, 2.033, 12.056], [1.221, 1.483, 8.866], [6.127, 2.892, 8.42], [3.434, 6.524, 6.031], [5.756, 4.239, 12.878], [3.928, 3.719, 7.368], [5.436, 10.142, 5.636], [4.317, 1.161, 7.585], [8.194, 6.815, 6.504], [3.628, 3.622, 5.779], [8.135, 2.38, 7.096], [1.628, 7.774, 14.467], [0.884, 2.815, 6.363], [3.536, 6.479, 7.641], [7.947, 10.246, 11.517], [1.424, 10.497, 6.442], [8.848, 4.271, 8.608], [2.868, 0.084, 5.706], [5.616, 8.594, 6.2], [10.129, 1.657, 8.973], [0.703, 9.109, 6.123], [6.889, 8.422, 10.032], [0.188, 5.465, 12.508], [5.664, 0.107, 10.282], [10.112, 3.799, 6.274], [4.02, 2.723, 9.881], [3.818, 6.642, 9.197], [1.507, 2.741, 7.879], [5.382, 6.04, 9.629], [8.73, 7.844, 12.299], [4.005, 10.438, 13.161], [5.638, 6.975, 12.068], [2.922, 0.629, 20.05], [6.982, 1.844, 17.353], [10.079, 0.625, 22.226], [8.332, 10.009, 21.939], [10.373, 0.86, 19.951], [6.58, 9.687, 23.75], [8.33, 7.285, 21.747], [8.327, 2.035, 21.739], [7.56, 3.414, 16.131], [0.762, 6.662, 17.681], [5.707, 8.251, 19.32], [4.828, 8.539, 23.328], [0.031, 5.161, 15.052], [4.978, 4.26, 18.974], [1.328, 8.541, 23.331], [1.328, 4.762, 21.941], [8.74, 9.996, 18.164], [4.828, 10.01, 21.936], [8.328, 3.286, 23.325], [6.782, 5.85, 20.125], [8.329, 4.76, 21.939], [10.492, 8.549, 19.618], [9.726, 8.284, 17.338], [3.08, 1.994, 23.695], [3.083, 7.245, 23.704], [2.218, 2.902, 15.674], [6.579, 5.874, 22.23], [10.148, 3.335, 19.059], [8.9, 1.629, 18.398], [3.656, 0.411, 14.672], [4.826, 4.762, 21.94], [6.575, 7.246, 23.698], [6.578, 1.994, 23.693], [2.999, 5.972, 20.18], [2.204, 3.941, 18.427], [4.825, 7.286, 21.744], [7.621, 3.141, 19.356], [4.826, 2.035, 21.739], [10.075, 1.993, 23.698], [1.328, 10.011, 21.938], [3.078, 0.625, 22.224], [1.325, 7.288, 21.749], [3.185, 6.182, 13.119], [8.461, 5.084, 19.212], [8.33, 8.538, 23.33], [1.248, 6.914, 19.63], [3.077, 9.687, 23.751], [1.325, 2.038, 21.741], [4.827, 3.286, 23.325], [10.08, 9.685, 23.754], [10.076, 7.243, 23.707], [1.375, 2.556, 19.58], [10.078, 5.876, 22.233], [1.267, 10.022, 19.063], [1.327, 3.288, 23.327], [6.58, 0.623, 22.223], [3.077, 5.876, 22.232], [3.881, 4.357, 17.095], [8.551, 4.787, 17.24], [4.278, 2.232, 17.473], [6.067, 0.544, 19.818], [4.877, 6.292, 19.514], [4.427, 9.782, 19.297], [5.801, 2.406, 18.921], [6.578, 4.434, 23.753], [10.139, 5.774, 20.148], [2.687, 5.423, 15.882], [9.007, 8.064, 15.586], [2.696, 8.507, 19.349], [10.078, 4.434, 23.755], [2.959, 1.2, 16.435], [3.076, 4.434, 23.755], [2.682, 7.632, 16.589], [1.813, 4.553, 13.964], [10.045, 7.061, 13.985], [7.829, 3.242, 14.192], [4.263, 5.05, 11.566], [4.221, 6.391, 17.679], [5.724, 4.234, 16.163], [5.485, 5.913, 14.415], [0.433, 4.25, 16.908], [2.814, 5.872, 10.11], [8.462, 7.131, 18.47], [9.428, 2.367, 16.693], [1.49, 1.324, 17.957], [3.9, 10.012, 17.447], [7.882, 8.632, 19.816], [1.048, 9.301, 17.182], [2.741, 3.454, 12.085], [6.076, 9.207, 15.133]]}, "structure_after_r2SCAN": {"cell_angstrom": [10.5, 10.5, 29.0], "elements": "O Si O O O O Si O O O Si O O Si O O Si Si Si O O Si O O O Si Si O Si O O O Si O O Si Si O O Si O Si O Si O O O O Si Si O O Si O O Si O O Si O O O O O O O Si O O O Si O O O Hf O O O O O Hf O O Hf O O Hf O O O Hf O O O Hf O O O Hf O Hf O O O O O O O O O O O Hf O O Hf Hf Hf O O Hf O O Hf Hf Hf Hf Hf Hf Hf O O O Hf Hf Hf O O O O O O Hf O Dy Dy Dy O Dy O O Na Dy O O O O O Dy O O Na", "tags": "010010001011001101110100101100110100100110001000000100100001011101101111112212221112112212212112212111222112122222112122222121222111111121111212111111111111111111", "positions_angstrom": [[7.891, 5.193, 6.384], [6.483, 0.483, 11.683], [6.822, 0.282, 8.113], [1.609, 0.13, 8.064], [1.798, 1.509, 10.339], [0.536, 1.276, 5.942], [8.693, 3.921, 7.048], [8.406, 7.182, 8.085], [3.284, 9.0, 12.718], [0.491, 7.145, 7.977], [9.343, 2.945, 9.546], [7.987, 2.092, 9.804], [2.058, 3.404, 5.434], [9.74, 7.282, 9.024], [10.235, 3.591, 10.693], [4.293, 8.152, 9.882], [4.563, 2.6, 8.322], [5.622, 7.407, 10.574], [3.059, 7.698, 13.694], [8.185, 4.483, 11.821], [5.439, 8.671, 7.817], [9.682, 5.006, 11.327], [3.94, 5.146, 5.295], [1.858, 6.798, 5.704], [4.119, 7.848, 14.92], [4.308, 0.776, 5.994], [7.134, 3.505, 12.674], [9.687, 6.143, 10.153], [6.03, 9.64, 8.967], [7.02, 7.79, 5.911], [5.642, 10.294, 12.934], [3.656, 1.023, 11.99], [7.302, 1.797, 8.38], [9.502, 8.7, 9.839], [4.41, 7.724, 5.549], [0.564, 7.515, 6.381], [8.389, 8.762, 11.04], [9.622, 7.086, 5.753], [4.414, 2.258, 5.245], [3.028, 2.197, 11.112], [6.75, 2.026, 12.016], [1.221, 1.483, 8.866], [6.127, 2.892, 8.42], [3.434, 6.524, 6.031], [5.746, 4.262, 12.81], [3.928, 3.719, 7.368], [5.436, 10.142, 5.636], [4.317, 1.161, 7.585], [8.194, 6.815, 6.504], [3.628, 3.622, 5.779], [8.135, 2.38, 7.096], [1.562, 7.782, 14.379], [0.884, 2.815, 6.363], [3.536, 6.479, 7.641], [7.93, 10.24, 11.499], [1.424, 10.497, 6.442], [8.848, 4.271, 8.608], [2.868, 0.084, 5.706], [5.616, 8.594, 6.2], [10.126, 1.65, 8.951], [0.703, 9.109, 6.123], [6.879, 8.419, 10.013], [0.192, 5.479, 12.449], [5.649, 0.099, 10.27], [10.112, 3.799, 6.274], [4.006, 2.726, 9.87], [3.787, 6.668, 9.197], [1.507, 2.741, 7.879], [5.336, 6.043, 9.642], [8.667, 7.797, 12.236], [3.983, 10.418, 13.107], [5.602, 7.006, 12.069], [2.779, 0.596, 19.936], [6.828, 1.791, 17.226], [9.922, 0.602, 22.092], [8.175, 9.985, 21.806], [10.226, 0.834, 19.817], [6.423, 9.663, 23.617], [8.174, 7.262, 21.614], [8.17, 2.012, 21.606], [7.431, 3.384, 16.047], [0.623, 6.641, 17.555], [5.554, 8.218, 19.192], [4.672, 8.516, 23.195], [-0.082, 5.172, 14.954], [4.826, 4.222, 18.868], [1.171, 8.518, 23.198], [1.171, 4.739, 21.808], [8.569, 9.956, 18.058], [4.672, 9.986, 21.803], [8.171, 3.263, 23.192], [6.637, 5.824, 19.995], [8.172, 4.737, 21.806], [10.358, 8.526, 19.484], [9.592, 8.262, 17.242], [2.923, 1.971, 23.562], [2.926, 7.222, 23.57], [2.102, 2.894, 15.579], [6.422, 5.851, 22.097], [9.987, 3.314, 18.953], [8.749, 1.601, 18.299], [3.607, 0.397, 14.604], [4.67, 4.738, 21.807], [6.419, 7.223, 23.565], [6.421, 1.971, 23.56], [2.844, 5.943, 20.054], [2.052, 3.913, 18.314], [4.668, 7.263, 21.61], [7.457, 3.122, 19.204], [4.67, 2.012, 21.606], [9.918, 1.97, 23.565], [1.171, 9.987, 21.805], [2.921, 0.602, 22.091], [1.168, 7.265, 21.616], [3.152, 6.18, 13.088], [8.324, 5.065, 19.092], [8.173, 8.515, 23.196], [1.102, 6.886, 19.504], [2.92, 9.664, 23.618], [1.168, 2.014, 21.608], [4.67, 3.263, 23.192], [9.924, 9.662, 23.621], [9.919, 7.22, 23.574], [1.216, 2.536, 19.465], [9.921, 5.853, 22.1], [1.136, 9.997, 18.943], [1.17, 3.265, 23.194], [6.424, 0.6, 22.09], [2.92, 5.853, 22.099], [3.749, 4.339, 16.986], [8.42, 4.769, 17.127], [4.143, 2.217, 17.348], [5.933, 0.517, 19.71], [4.729, 6.246, 19.401], [4.288, 9.751, 19.199], [5.651, 2.372, 18.791], [6.421, 4.411, 23.62], [10.0, 5.751, 20.023], [2.539, 5.427, 15.809], [8.9, 8.047, 15.485], [2.56, 8.479, 19.215], [9.921, 4.41, 23.622], [2.825, 1.191, 16.331], [2.92, 4.411, 23.622], [2.564, 7.631, 16.524], [1.735, 4.56, 13.91], [9.991, 7.071, 13.915], [7.788, 3.219, 14.128], [4.203, 5.056, 11.546], [4.096, 6.364, 17.57], [5.597, 4.216, 16.063], [5.47, 5.971, 14.354], [0.293, 4.253, 16.806], [2.76, 5.926, 10.104], [8.325, 7.103, 18.364], [9.289, 2.345, 16.608], [1.364, 1.302, 17.848], [3.759, 9.997, 17.354], [7.705, 8.61, 19.689], [0.912, 9.285, 17.065], [2.721, 3.446, 12.065], [5.906, 9.321, 15.226]]}, "notes_on_the_results": {"known_limit": "Where our DFT code holds a lanthanide's 4f shell in the core, it uses pslibrary's PAW files with an added f projector. That projector was set by agreement with VASP, so a repeat in VASP isn't wholly independent. "}, "run_times": ["melt and quench of 2 cells with the learned potential PET-MAD, 64 runs (162 atoms): 2,286 to 7,151 s each on 4 vCPUs (AMD EPYC, Intel Xeon).", "r²SCAN relaxation in our DFT code, 127 runs (162 atoms): 120 to 1,140 s each on 16 vCPUs (AMD EPYC, Intel Xeon).", "HSE06 single point in our DFT code, 4 runs (162 atoms): 818 to 1,476 s each on 16 vCPUs (Intel Xeon)."]}